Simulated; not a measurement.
{"property": "capture of carriers at a defect's level", "host": "β-Ga₂O₃", "formula": "Ga2O3", "space_group": "C2/m", "defect": "Na on a site of Ga", "symbol": "Na_Ga", "level": "(-1/-2)", "lies_on": "site 2 of Ga's 2 kinds (6 O at a mean 2.00 Å in the crystal)", "series": ["Capture at the levels of Na_Ga in β-Ga₂O₃", "Capture at the (-1/-2) level of Na_Ga in β-Ga₂O₃, alone and with a neighbouring defect", "Capture at the (-1/-2) level of defects on a site of Ga in β-Ga₂O₃", "Capture at the (-1/-2) level of Na on a cation's site, in several hosts"], "method": "Every value is calculated by DFT, and not measured, in our plane-wave PAW DFT code. Each is under its method's name: the screened hybrid HSE06; DD-r²SCAN, which is r²SCAN with a share of 1/ε∞ = 0.265 of unscreened exact exchange; the middle-range hybrid HISS; or plain r²SCAN, whose gap is too narrow. The cell has 170 sites, on r²SCAN's lattice, with one mean-value k-point and smooth cutoffs centred on 510 eV (HSE06 and HISS) and 540 eV (DD-r²SCAN and r²SCAN). Each charge's start came from a search of many sites, shapes and spins in r²SCAN and HSE06. HSE06 relaxed those starts. To find two states that a downhill path joins, one charge's structure is then given the other charge and relaxed. Each method relaxed both states at those spins, and followed each along the line through the minima, with closed shells kept unpolarised. Lower electronic states were searched for at both minima's structures, and not at the other points. The points take a looser SCF tolerance than the default, which moved a test's energy by under 0.2 meV. Where the carrier leaves its orbital on the defect, the difference of the two curves is extended as a straight line. Levels have Kumagai and Oba's correction (Phys. Rev. B 89, 195205), and count from that method's own band edges. The ions beyond the cell are added, as a second vibration that a point charge displaces, to the relaxation energies, Huang–Rhys factors, light, barriers and cross-sections. Cross-sections follow Alkauskas, Yan and Van de Walle (Phys. Rev. B 90, 075202), on each method's anharmonic curves. All take HSE06's electron–phonon coupling with the bands within 26 meV of the edge, uncorrected for the cell's charge, and a point charge's Sommerfeld factor at HSE06's harmonic mean mass. That analysis is by our own code. There is no spin–orbit coupling, dispersion term, vibrational entropy or narrowing of the gap by vibrations.", "lab_check": {"result": "This kind missed most of the marks that were set before it was compared with measurements. Only its levels passed. The figures are HSE06's, mostly for Si, Ge and GaN, and no gate oxide or silicon nitride was checked.", "levels": "Passed in HSE06 and DD-r²SCAN, and missed in the other two. 55 of 57 were found, and missed by 0.13 eV on average (10% of the gap), and by up to 0.67. DD-r²SCAN's missed by 0.13, HISS's by 0.18 and r²SCAN's by 0.28. Differences within a host missed by 0.14 eV, which is 90% of their mean size, though those over 0.2 eV had the right sign in 93% of pairs. The only three in oxides (Ga₂O₃ and ZnO) were all about 0.4 eV too shallow (34 to 71% of their depth). HSE06's gaps of GaN and AlN are 8% too narrow, and the other hybrids' 5 to 16% too wide. Oxides' gaps may be further off.", "relaxation_energies": "Missed. 20 were too large by 0.17 eV on average (53% of the measured mean), as an offset and not a factor, and the other hybrids' were larger still. In GaN about 0.07 eV of that comes from how the measured ones are defined. Changes within a host were good to 28%, and those over 0.1 eV had the right sign in 96% of pairs. Ten phonon energies were 37% too low, largely as they leave out the ions beyond the cell.", "light": "Missed. All 16 energies were too low, by 0.45 eV on average (17%; DD-r²SCAN's missed by 12% and HISS's by 11%) and by up to 1.3 in ZnO, though changes over 0.2 eV within a host all had the right sign. Ten widths in GaN were within 11% on average, but their order was unreliable.", "cross_sections": "Missed badly. 30 of 44 got a value. The 16 that release under three times their relaxation energy were off by a median factor of 10, and by up to 10⁵. The other 14 were off by a median factor of about 6,000, and by up to 10¹⁰ or more, nearly all too low, as were all 7 at attractive centres.", "barriers": "Missed. The cross-sections' own had a value for only 11, which missed by 0.02 eV on average, or as much as their size. Of the 16 classical barriers on the curves, 8 were under 0.1 eV, and the rest were 0.12 to 2.3 eV. So a high barrier or a small cross-section here doesn't show that the real capture is slow."}, "known_error": "A random sample, of 69 levels of 25 defects, was repeated in HSE06 in a cell about twice as large, at one k-point. In gaps over 2 eV the levels moved by 0.3% of the gap on average, the relaxation energies by 1.5% of their mean and the barriers by 5% of theirs. In narrower gaps those were 1.3%, 7% and 27%, the last mostly in a few cases. Cross-sections typically moved under twofold, but at worst by over 10⁵ (in Ge). By the later, fuller set of those repeats, about one in nine distances between the minima, and one in seven Huang–Rhys factors, moved by 10% or more. Searching 26 crossings in all coordinates changed their barriers by about 20% of their mean, and lowered 5 by over 0.1 eV. In a small cell, VASP's HSE06 repeated 172 sums of the two relaxation energies to 0.3% of their mean in the wider gaps, and to 0.5% in the narrower. In one more it ended in another electronic state, and was 55% higher. A barrier that rests on an extended curve is rough. Searching 47 defects again, with three times the random moves, found a state that was over 0.1 eV lower at 5 of their 154 stable charges (3%), all in oxides.", "definitions": "Q is the mass-weighted distance along the straight line from the higher charge's minimum (x = 0) to the lower's (x = 1). A charge's relaxation energy is its energy at the other's structure above its own minimum. Its phonon energy is from the cell's curvature along Q about that minimum, and its Huang–Rhys factor counts the phonons in its relaxation. A barrier on the curves is the least classical energy at which the two states meet, with the carrier at its band's edge. Tunnelling or a crossing off the line can make a real activation energy far lower, and a repulsive centre's field adds to it. Marcus's is (released − λ)²/4λ, for the mean relaxation energy λ, where the two are within twofold. A capture is inverted if it releases more than the final charge's relaxation energy. Light's energies are vertical ones, between the level and that band's edge. They're given where they lie in the gap and both charges keep the carrier on the defect, and don't show that it glows. A width is at half height, for a Gaussian. It takes one vibration along the line for all those in the cell, and so is narrower than they would give wherever soft and stiff ones both take part. A cross-section is for direct capture by many phonons alone, into one final structure, and is the coefficient over √(3kT/m), with the density-of-states mass. It leaves out capture through excited or hydrogen-like states, other vibrations, Auger capture and light, so a real one can be far larger. The carrier is taken to be in its band, though many oxides trap holes by themselves. A host's atom between the sites, with an empty site beside it, has sometimes just swung aside by about 1 Å, with its bonds whole. A small v is a vacancy.", "notes_with_values_in_HSE06_unless_they_name_another_method": ["In this host HSE06 traps a hole with no defect, about 0.24 eV from its band's edge. So a defect binds one only by as much as its level is deeper than that.", "Some of these results are doubtful; see the notes after them."], "band_gap_eV": {"HSE06": 4.21, "DD-r²SCAN": 5.54, "HISS": 5.39, "r²SCAN": 3.02}, "level_above_valence_band_eV": {"HSE06": 1.42, "DD-r²SCAN": 2.24, "HISS": 2.07, "r²SCAN": 0.71}, "distance_between_the_minima_u½Å": {"HSE06": 2.69, "DD-r²SCAN": 2.78, "HISS": 2.83, "r²SCAN": 1.26}, "longest_move_of_an_atom_Å": {"HSE06": 0.2, "DD-r²SCAN": 0.21, "HISS": 0.21, "r²SCAN": 0.07}, "part_of_each_relaxation_energy_from_ions_beyond_the_cell_eV": 0.3, "states": [{"charge": -1, "net_spin_μB": 1, "structure_in_HSE06": "One Na lies on a 6-fold site of Ga, with 6 O at 2.11 to 2.28 Å.", "relaxation_energy_eV": {"HSE06": 0.93, "DD-r²SCAN": 1.27, "HISS": 1.35, "r²SCAN": 0.45}, "phonon_energy_meV": {"HSE06": 30, "DD-r²SCAN": 32, "HISS": 32, "r²SCAN": 30}, "Huang_Rhys_factor": {"HSE06": 24.0, "DD-r²SCAN": 34.0, "HISS": 36.0, "r²SCAN": 8.8}}, {"charge": -2, "net_spin_μB": 0, "structure_in_HSE06": "One Na lies on a 6-fold site of Ga, with 6 O at 2.12 to 2.30 Å.", "relaxation_energy_eV": {"HSE06": 1.3, "DD-r²SCAN": 1.42, "HISS": 1.48, "r²SCAN": 0.53}, "phonon_energy_meV": {"HSE06": 36, "DD-r²SCAN": 37, "HISS": 38, "r²SCAN": 35}, "Huang_Rhys_factor": {"HSE06": 31.0, "DD-r²SCAN": 34.0, "HISS": 35.0, "r²SCAN": 10.0}}], "electron_capture": {"reaction": "Na_Ga(-1) + e⁻ → Na_Ga(-2)", "centre": "repulsive", "energy_released_eV": {"HSE06": 2.79, "DD-r²SCAN": 3.31, "HISS": 3.32, "r²SCAN": 2.31}, "Marcus's_barrier_eV": {"HSE06": 0.63, "DD-r²SCAN": 0.72, "HISS": 0.64, "r²SCAN": 1.68}, "emitted_light_eV": {"HSE06": 1.48, "DD-r²SCAN": 1.89, "HISS": 1.84, "r²SCAN": 1.78}, "its_width_at_0_K_eV": {"HSE06": 0.57, "DD-r²SCAN": 0.58, "HISS": 0.59, "r²SCAN": 0.43}, "absorbed_light_that_frees_the_carrier_eV": {"HSE06": 3.71, "DD-r²SCAN": 4.57, "HISS": 4.67, "r²SCAN": 2.76}, "doubts_on_the_cross_section": "The coupling along the line is very weak, as it is where symmetry forbids it, so other vibrations, or a band just past the edge, may carry the capture.", "direct_multiphonon_cross_section_at_300_K_cm²": {"HSE06": 1e-23, "DD-r²SCAN": "under 1e-24", "HISS": "under 1e-24", "r²SCAN": "under 1e-24"}, "in_HSE06": {"coupling_eV_per_u½Å": 0.0028, "coupling_taken_at": "Na_Ga(-1)", "Sommerfeld_factor_at_300_K": 0.029, "coefficient_at_300_K_cm³_per_s": 2.3e-16, "cross_section_cm²": {"150 K": "under 1e-24", "450 K": 1.5e-22}, "its_activation_energy_near_300_K_eV": 0.17}}, "hole_capture": {"reaction": "Na_Ga(-2) + h⁺ → Na_Ga(-1)", "centre": "attractive", "energy_released_eV": {"HSE06": 1.42, "DD-r²SCAN": 2.24, "HISS": 2.07, "r²SCAN": 0.71}, "barrier_rests_on_an_extended_curve_in": "HSE06, DD-r²SCAN, HISS and r²SCAN", "barrier_on_the_curves_eV": {"HSE06": 0.05, "r²SCAN": 0.04}, "Marcus's_barrier_eV": {"HSE06": 0.02, "DD-r²SCAN": 0.15, "HISS": 0.08, "r²SCAN": 0.03}, "emitted_light_eV": {"HSE06": 0.49, "DD-r²SCAN": 0.97, "HISS": 0.72, "r²SCAN": 0.26}, "its_width_at_0_K_eV": {"DD-r²SCAN": 0.52, "HISS": 0.55}, "absorbed_light_that_frees_the_carrier_eV": {"HSE06": 2.72, "DD-r²SCAN": 3.65, "HISS": 3.55, "r²SCAN": 1.24}, "doubts_on_the_cross_section": "A value over 1.1e-14 cm² passes what s-wave scattering allows at 300 K, so it only shows that the capture is very fast.", "direct_multiphonon_cross_section_at_300_K_cm²": {"HSE06": 2.3e-13, "DD-r²SCAN": 2.3e-15, "HISS": 3.8e-14, "r²SCAN": 9e-14}, "its_range_among_the_hybrids_in_decades": 2.0, "in_HSE06": {"coupling_eV_per_u½Å": 0.019, "coupling_taken_at": "Na_Ga(-1)", "Sommerfeld_factor_at_300_K": 56.0, "coefficient_at_300_K_cm³_per_s": 1.4e-06, "cross_section_cm²": {"150 K": 3.7e-13, "450 K": 1.9e-13}, "its_activation_energy_near_300_K_eV": -0.01}}, "agreement_between_methods": {"the_level_lies": {"in the gap's lower half": "HSE06, DD-r²SCAN, HISS and r²SCAN"}, "the_lower_barrier_on_the_curves_is": {"the hole's": "HSE06, DD-r²SCAN, HISS and r²SCAN"}, "the_electron's_capture_is": {"inverted": "HSE06, DD-r²SCAN, HISS and r²SCAN"}, "the_hole's_capture_is": {"inverted": "HSE06, DD-r²SCAN, HISS and r²SCAN"}, "range_of_λ_among_the_hybrids_as_percent_of_its_mean": 23}, "atoms_in_HSE06": {"orbital_that_takes_the_carrier": "By Löwdin's projections at x = 0.5 and one k-point, which can make like atoms differ, it has 74% on O5 (mostly p) and 7% on O8 (mostly p), and 2% on the half of the atoms that is furthest from the defect.", "bonds_and_near_distances_that_change_most_Å_from_-1_to_-2": ["O5–Ga1 2.053 → 1.858", "Ga1–O9 1.999 → 2.150", "Ga2–O5 1.896 → 1.778", "O5–Na1 2.276 → 2.205", "Ga2–O7 1.829 → 1.887", "O8–Ga3 1.971 → 1.914"], "columns": "atom | place at x = 0, in Å from the defect's middle | move to x = 1, in Å | moments at x = 0 and 1, in μB | Bader charges likewise", "nearest_atoms": ["Na1 | 0.00 0.00 0.00 | 0.00 -0.04 -0.05 | 0.01 0.00 | 0.86 0.86", "O1 | -2.07 -0.06 -0.43 | -0.03 0.02 0.03 | 0.01 0.00 | -1.34 -1.35", "O2 | 0.52 1.71 -1.27 | 0.01 0.01 -0.01 | 0.00 0.00 | -1.35 -1.35", "O3 | 2.04 -0.05 0.81 | 0.00 0.01 0.02 | 0.00 0.00 | -1.35 -1.35", "O4 | -0.14 1.68 1.48 | 0.00 -0.01 -0.01 | 0.00 0.00 | -1.35 -1.35", "O5 | 0.44 -1.79 -1.33 | 0.09 0.00 0.06 | 0.83 0.00 | -0.78 -1.35", "O6 | -0.15 -1.76 1.45 | 0.00 0.00 0.03 | 0.01 0.00 | -1.34 -1.35", "Ga1 | -0.05 -3.17 0.11 | 0.04 0.11 -0.13 | 0.01 0.00 | 2.05 2.04", "Ga2 | -0.18 -1.58 -3.11 | 0.07 0.00 0.19 | 0.02 0.00 | 1.97 1.96", "O7 | 1.22 -1.56 -4.28 | -0.01 0.00 0.03 | 0.00 0.00 | -1.35 -1.35", "O8 | 2.71 -3.06 -2.38 | 0.11 -0.05 -0.04 | 0.05 0.00 | -1.32 -1.34", "O9 | -0.18 -4.66 1.44 | 0.01 0.01 -0.02 | 0.00 0.00 | -1.35 -1.35", "Ga3 | 3.08 -4.59 -3.56 | 0.03 -0.02 -0.01 | 0.00 0.00 | 2.04 2.05"]}, "curves_in_HSE06": {"columns": "x | Q in u½Å | the cell's energy in eV above its own minimum, of Na_Ga(-1) | of Na_Ga(-2). Brackets mark a point that the curve leaves out, as one charge's electrons are changing their state there or before it, and a dash one that wasn't obtained.", "points": ["-1.82 | -4.87 | 2.608 | 6.652", "-1.33 | -3.58 | 1.400 | 4.776", "-0.87 | -2.33 | 0.597 | 3.204", "-0.42 | -1.12 | 0.140 | 1.936", "0.00 | 0.00 | 0.000 | 1.008", "0.25 | 0.67 | 0.050 | 0.584", "0.50 | 1.34 | 0.198 | 0.268", "0.75 | 2.01 | 0.425 | 0.069", "1.00 | 2.69 | (0.629) | 0.000", "1.36 | 3.65 | (0.878) | 0.155", "1.70 | 4.57 | (1.377) | 0.619", "2.03 | 5.46 | – | 1.421", "2.37 | 6.36 | – | 2.624"]}, "host_crystal": {"primitive_cell_Å": ["0.0000 3.0398 0.0000", "-1.3888 0.0000 5.6410", "6.1283 -1.5199 0.0022"], "supercell_matrix": [[-2, -2, -1], [-4, 1, 0], [1, -1, -2]], "nearest_image_Å": 12.6, "means_over_directions_in_r²SCAN": {"optical_permittivity": 3.78, "static_permittivity": 11.0, "mean_longitudinal_optical_phonon_meV": 80}, "masses_of_one_band_and_valley_in_HSE06": {"electron": {"density_of_states": 0.27, "harmonic_mean": 0.27}, "hole": {"density_of_states": 3.7, "harmonic_mean": 3.6}}}, "notes_on_the_results": {"notes_with_values_in_HSE06_unless_they_name_another_method": ["In HSE06 the carrier changes its orbital on the defect between the minima. The curves keep to one orbital, so barriers beyond that change are less sure."]}, "run_times": ["HSE06 relaxation and search for lower electronic states in our DFT code, 3 runs (170 atoms): 20 to 33 s each on one H100.", "HSE06 in our DFT code: both charges' relaxations, the points of both curves, and the searches for lower electronic states (170 atoms): 215 s on one H100.", "HSE06 relaxation of the perfect supercell, and band edges in the primitive cell, in our DFT code (170 atoms): 19 s on one H200.", "HSE06 electron–phonon couplings with the band edges in our DFT code (170 atoms): 174 s on one H100.", "DD-r²SCAN in our DFT code: both charges' relaxations, the points of both curves, and the searches for lower electronic states (170 atoms): 332 s on one H100.", "DD-r²SCAN relaxation of the perfect supercell, and band edges in the primitive cell, in our DFT code (170 atoms): 17 s on one H200.", "HISS in our DFT code: both charges' relaxations, the points of both curves, and the searches for lower electronic states (170 atoms): 365 s on one H100.", "HISS relaxation of the perfect supercell, and band edges in the primitive cell, in our DFT code (170 atoms): 51 s on one H200.", "r²SCAN in our DFT code: both charges' relaxations, the points of both curves, and the searches for lower electronic states (170 atoms): 1,080 s on 32 vCPUs (AMD EPYC 9755).", "r²SCAN relaxation of the perfect supercell, and band edges in the primitive cell, in our DFT code (170 atoms): 20 s on 32 vCPUs (AMD EPYC)."]}